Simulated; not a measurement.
{"formula": "Ge3N4", "space_group": "I-43d", "property": "electric field gradients and quadrupole couplings", "method": {"name": "r²SCAN", "program": "dft", "known_error": "In our tests on 74 crystals, 83 quadrupole couplings of various elements lay typically 10% from the measured ones, and within 25% four times in five, though small ones can be far off."}, "notes": ["The gradients are for atoms at rest. Vzz is the tensor's principal value of largest size. A coupling is the size of eQVzz/h, for the isotope's tabulated quadrupole moment Q (Stone, IAEA, INDC(NDS)-0833, 2021).", "The remaining notes are on the crystal's structure and ground state.", "A real form can lie above another if it is made at high pressure or temperature. DFT can also misrank two forms, as r²SCAN puts rutile above anatase, and hcp Co above bcc.", "The gap in r²SCAN is typically 20 to 30% too narrow, by our tests."], "caution": "The crystal's structure or ground state is in some doubt; see the notes after the results.", "values": {"sites": {"Ge": {"Vzz_1e21_V_per_m2": 0.23, "asymmetry": 0.0, "isotope": "73Ge", "quadrupole_coupling_size_MHz": 1.09, "highest_NQR_line_MHz": 0.182}, "N": {"Vzz_1e21_V_per_m2": -8.69, "asymmetry": 0.0, "Vzz_axis": "along ⟨111⟩", "isotope": "14N", "quadrupole_coupling_size_MHz": 4.3, "highest_NQR_line_MHz": 3.22}}}, "structure": {"cell": {"a": 6.806}, "sites": [["Ge", "12a", 0.375, 0, 0.25], ["N", "16c", 0.2227, 0.2227, 0.2227]], "relaxed_in": "r²SCAN", "starting_structure": "a calculated one from the Alexandria database"}, "ground_state": {"method": "r²SCAN", "program": "dft", "energy_above_hull_meV_per_atom": 58, "magnetic_order": "none"}, "notes_on_the_results": {"notes": ["Among the atoms of N, Vzz lies along 4 different directions.", "By Löwdin's projections, N's p orbital along the axis of Vzz holds 1.73 electrons, and the two across it 1.36 each on average. These counts move charge from anions to cations, so they compare only between sites with like neighbours, and to about 0.03 electron. In our tests such counts followed large changes of a gradient, but not always those of about 10%.", "The remaining notes are on the crystal's structure and ground state.", "The crystal lies 58 meV per atom above another structure of this formula, one from the Materials Project in space group P31c."]}, "run_times": {"this_property": ["r²SCAN single point with electric field gradients (14 atoms, 7×7×7 k-mesh): 12 s on 4 vCPUs (AMD EPYC).", "r²SCAN single point (14 atoms, 7×7×7 k-mesh): 16 s on 4 vCPUs (AMD EPYC).", "Together these used 1.9 vCPU-minutes."]}}